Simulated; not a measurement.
{"formula": "K2RuF8", "space_group": "C2/m", "property": "a calculation that gave no result", "of": {"calculation": "magnetocrystalline anisotropy", "settings": {"functional": "r2SCAN", "self-consistent": false}}, "method": {"name": "magnetocrystalline anisotropy, for the crystal as relaxed in r²SCAN", "program": "dft"}, "notes": ["The remaining notes are on the crystal's structure and ground state.", "r²SCAN can choose the wrong magnetic order, or give one to a crystal that really has none."], "caution": "The crystal's structure or ground state is in some doubt; see the notes after the results.", "structure": {"cell": {"a": 10.968, "b": 7.963, "c": 4.898, "beta": 113.78}, "sites": [["K", "4i", 0.3297, 0, 0.6931], ["Ru", "2a", 0, 0, 0], ["F", "4i", 0.1063, 0, 0.7855], ["F", "4i", 0.4301, 0, 0.2941], ["F", "8j", 0.1112, 0.165, 0.2495]], "relaxed_in": "r²SCAN", "starting_structure": "a calculated one from the Alexandria database"}, "ground_state": {"method": "r²SCAN", "program": "dft", "energy_above_hull_meV_per_atom": 31, "magnetic_order": "antiferromagnetic"}, "notes_on_the_results": {"notes": ["The anisotropy is not settled, since second variation comes out unstable, and self-consistent runs alone aren't made for an order of so low a symmetry. The finest k-mesh has 36 points, with a smearing of 0.05 eV. An unstable response may be the method's fault, or the calculated collinear order may be no minimum.", "The remaining notes are on the crystal's structure and ground state.", "Without a U, the gap in r²SCAN of a compound with moments on an open d shell can be several times too narrow.", "The ground state leaves out spin–orbit coupling, which is strong on Ru, and can change or remove the moments, and with them the order and any gap."]}, "run_times": {"this_calculation": ["r²SCAN single point with force-theorem magnetic anisotropy, stopped by an error, 3 runs (22 atoms, 36 k-points, spin-polarised): 61 s to 2.0 min each on 16 vCPUs (Intel Xeon), summing to 5.0 min.", "r²SCAN single point (22 atoms, 36 k-points, spin-polarised): 34 s on 16 vCPUs (Intel Xeon).", "pymatgen, Ewald sums of magnetic dipoles: 2 s on 4 vCPUs (AMD EPYC).", "Together these used 89 vCPU-minutes."]}}